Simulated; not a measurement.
{"defect": "La in place of Hf", "place": "5.9 Å from the electrode's outer plane at interface 1, in the amorphous HfO₂", "stack": "amorphous HfO₂ and amorphous SiO₂ between TiN(001) electrodes with 1.7 more O per nm²", "series": ["La in place of the oxide's cation, in a stack of amorphous HfO₂ and amorphous SiO₂ between TiN(001) electrodes with 1.7 more O per nm², by its depth"], "model": "The clean cell has 311 atoms and an area of 116 Å², with sides of 10.8 and 10.8 Å. It repeats the electrode and the oxide with no vacuum, so it's a shorted capacitor with two interfaces, whose outer planes of metal are 23.0 Å apart. The amorphous HfO₂ lies at interface 1 and reaches 12.2 Å from it, and the amorphous SiO₂ at interface 2. The electrode is 5 atomic planes of rock-salt TiN(001). It has r²SCAN's lattice. The oxide has 2 O atoms beyond its formula for each interface. So thin a glass lies partly in layers along the electrodes. The clean stack has fields of its own, which a charged defect feels: its bands fall towards the boundary between the oxides from both sides, by about 1.2 eV through the SiO₂. The learned potential PET-MAD melted the oxide and cooled it over 19 ps to its bulk's density, with springs that kept the electrode whole, the silica fully bonded and the layers from mixing. r²SCAN took the lowest of 3 such stacks, tried 56 local disturbances on it (none of the last round lowered it by over 0.06 eV), and relaxed its atoms and period. It is one model, and a real interface has many structures. A barrier comes from a straight line through the oxide's inner potentials, extended towards the metal, though in a glass they can bend. ", "method": "Plane-wave PAW DFT, with waves that fade out about a cutoff of 510 eV and end at 561, a shifted 2×2×1 k-mesh and 0.2 eV of Gaussian smearing, extrapolated to none. The meta-GGA r²SCAN and the screened hybrid HSE06 each relaxed all the atoms, and the meta-GGA LAK is a single point on r²SCAN's structures. Each functional's last run had a search for lower electronic states, and a free spin unless a note says otherwise. A hybrid gives the oxide the widest gap of these, and is the least suited to the metal. The learned potential PET-MAD relaxed 12 starts at this site. r²SCAN relaxed 4 of the resulting forms, and then the lowest with its ions moved as for a higher and a lower charge. HSE06 began from r²SCAN's lowest, from any near rival of another charge, and with those moves if a level lay near the Fermi level. Before r²SCAN's lowest form was chosen, another learned potential relaxed 64 distortions of the best so far, and r²SCAN relaxed 2 of the new forms that it gave. The lattice is the clean stack's. Every formation energy includes r²SCAN's step to a 4×4×1 mesh, which is +0.01 eV. The oxide's band edges are its bulk's in the same functional, lined up by the potential at its inner atoms. A glass's lie in the tails of its bands. The cell is neutral, so any charge on the defect comes from the electrodes, whose Fermi level sets it. Every value is for this cell's 8.6 × 10¹³ defects per cm², with no correction to a lone defect. Inside the oxide that density favours smaller charges, lowers a positive defect's levels and raises a negative one's. No value has vibrations or temperature.", "known_errors": "Against 10 measured barriers for electrons, in stacks with stoichiometric interfaces, HSE06 was 1.34 eV off on average (42% of their size), mostly too low. That failed our check, as it did no better between like cases than predicting no change. Against 8 measured barriers for electrons, in stacks with oxidised interfaces, HSE06 was 0.80 eV off on average (25% of their size), mostly too low. That failed our check, as it did no better between like cases than predicting no change. A defect's shift of the barrier had the measured sign in 9 of 9 cases in HSE06, as a median over sites, though 7 of those medians were under 0.1 eV. No formation energy or size of a shift was checked. Where this model's barriers differ from a real gate's, a defect inside the oxide can take another charge there, and its energy differs by about its charge times that. In r²SCAN, doubling the cell's area (at one k-point) lowered the formation energies of charged defects inside the oxide by 0.07 to 0.21 eV in HfO₂ (four cases, averaging 3.5% of their mean size) and by 0.4 to 0.5 eV in SiO₂ (three, 23%). It moved two in amorphous Al₂O₃ by −0.1 and +0.7 eV, the second of which had rebuilt the small cell's glass, and two at an interface by up to 0.06 eV. A harder search, from other random starts, agreed within 0.02 eV in 22 of 23 sampled cases, and lowered one O vacancy in a glass by 1.4 eV (23%). Both used only PET-MAD. Further starts from another learned potential lowered 5 of 50 cases by over 0.1 eV, by a median of 0.4 eV (19%) and up to 4.8, and the method says whether this case had those. No search annealed, so a lower form can still be missed, above all in a glass.", "notes": ["In r²SCAN O178 and O179 have moved in a chain, so in effect one O has left its site, 6.6 Å from the electrode's outer plane at interface 1, in the amorphous HfO₂, for a place 5.8 Å away and 4.3 Å from the electrode's outer plane at interface 1, in the amorphous HfO₂. O225 also moved by over 1.7 Å. So the values are of the defect together with that rearrangement.", "In HSE06 and r²SCAN the bonding also changed over 5 Å from the defect (12 bonds), which is particular to this model, and the bands' shifts include that dipole. Atoms there moved by up to 3.3 Å, so in another cell the energy could differ by half an eV or more."], "conventions": "A formation energy exchanges atoms with double hcp La and hcp Hf. A solid element has its r²SCAN structure and no spin, and a hybrid's energy for a metal is a doubtful zero. Edges and peaks count from the Fermi level, and the near atoms' places from the defect, with z rising through the oxide from interface 1 to 2. The barrier runs from the Fermi level to the oxide's conduction edge, and HSE06's is for its own relaxed stack. The bands' shift fades towards a far electrode because the two are shorted. A peak is one in the density of Kohn–Sham states on the oxide's atoms near the defect, between −5 and +2.8 eV, and isn't a charge transition level. An orbital of both spins that lay wholly on those atoms would count as two states. The defect's charge state counts from the clean site, and is inferred from the count of electrons, the spin and the electrode's gain of Bader electrons, where those agree. Other charge states are given if they were found within 0.7 eV in r²SCAN, or 0.35 in HSE06. The electrode's gain is a tenth to four fifths of the charge, since the oxide's polarisation offsets part of it, and its outer layer can take part.", "the_site_in_the_clean_stack_in_r²SCAN": [{"atom": "Hf227", "bonds_angstrom": ["O 2.02", "O 2.10", "O 2.11", "O 2.13", "O 2.22", "O 2.30", "O 2.79"], "bader_charge": 2.73}], "inferred_charge_state": {"HSE06": "−1", "LAK": "−1", "r²SCAN": "−1"}, "agreement_of_the_functionals": {"formation_energy": "the same sign in all, with a spread of 0.14 eV, or 11% of its mean size"}, "relaxed_structure": {"HSE06": {"bonds_angstrom": {"La312": {"O233": 2.23, "O285": 2.39, "O178": 2.41, "O193": 2.43, "O141": 2.51, "O203": 2.69, "O154": 2.78}}, "new_bonds_between_host_atoms_angstrom": {"Hf131–O212": 2.32, "O135–Hf190": 2.58, "Hf136–O178": 2.28, "Hf136–O194": 2.18, "Hf137–O178": 2.02, "O142–Hf172": 2.06, "O142–Hf204": 2.46, "Hf152–O225": 2.12, "O154–Hf218": 2.19, "O179–Hf196": 2.01, "O179–Hf200": 2.13, "O179–Hf216": 2.23, "Hf182–O288": 2.25, "O185–Hf228": 2.41, "O202–Hf228": 2.01}, "broken_bonds_angstrom": {"Hf136–O142": 3.38, "Hf136–O179": 4.09, "Hf137–O179": 3.59, "O144–Hf182": 3.32, "Hf152–O202": 3.21, "O178–Hf204": 4.87, "O178–Hf218": 3.85, "Hf196–O210": 2.89, "O225–Hf228": 3.58}, "largest_move_of_a_host_atom_angstrom": {"within 5 Å": 2.94, "beyond": 3.33}, "near_atoms_angstrom": {"La312": [0.0, 0.0, 0.0], "O233": [-0.58, -0.82, -1.99], "O285": [-1.73, 0.88], "O178": [1.69, -1.72, -0.11], "O193": [-0.62, 0.95, 2.14], "O141": [-0.4, 2.31, -0.91], "O203": [2.08, 1.14], "O154": [1.64, -0.39, 2.21], "Hf163": [-2.35, -0.12, 2.41], "O134": [-2.83, 1.76, 0.68], "Hf137": [3.18, -0.85, -1.16], "O166": [-3.11, -0.04, -1.67], "Hf204": [1.7, 3.13, -0.48], "Hf136": [1.92, -2.48, 2.03], "O222": [2.36, 2.7, 1.37], "O213": [-0.08, 0.98, -3.71], "O175": [2.15, -0.9, -3.06]}}, "r²SCAN": {"bonds_angstrom": {"La312": {"O233": 2.23, "O285": 2.39, "O193": 2.43, "O178": 2.43, "O141": 2.52, "O203": 2.7, "O154": 2.75}}, "new_bonds_between_host_atoms_angstrom": {"Hf131–O212": 2.33, "O135–Hf190": 2.54, "Hf136–O178": 2.29, "Hf137–O178": 2.02, "O142–Hf172": 2.07, "O142–Hf204": 2.47, "Hf152–O225": 2.12, "O154–Hf218": 2.19, "O179–Hf196": 2.01, "O179–Hf200": 2.13, "O179–Hf216": 2.22, "Hf182–O288": 2.24, "O185–Hf228": 2.42, "O202–Hf228": 2.02}, "broken_bonds_angstrom": {"Hf136–O142": 3.38, "Hf136–O179": 4.1, "Hf137–O179": 3.58, "O144–Hf182": 3.32, "Hf152–O202": 3.21, "O178–Hf204": 4.89, "O178–Hf218": 3.85, "Hf196–O210": 2.84, "O225–Hf228": 3.6}, "largest_move_of_a_host_atom_angstrom": {"within 5 Å": 2.95, "beyond": 3.33}}}, "other_minima_without_the_electronic_search": {"HSE06": [{"eV_higher": 0.39, "bonded_to": "seven O"}], "r²SCAN": [{"eV_higher": 0.45, "bonded_to": "seven O"}, {"eV_higher": 0.52, "bonded_to": "seven O"}, {"eV_higher": 1.0, "bonded_to": "eight O"}]}, "electrons": {"HSE06": {"oxide_edges_nearest_the_defect_in_the_clean_stack_eV": {"valence": -4.28}, "those_edges_as_the_layer_of_defects_shifts_them_eV": {"valence": -4.08, "conduction": 1.48}, "peaks_that_it_adds_in_that_gap": "none found", "bader_electrons_gained_by_the_electrode": -0.41, "bader_charges": {"La312": 2.21, "O233": -1.34, "O285": -1.37, "O193": -1.35, "O141": -1.41, "O203": -1.43}, "their_changes_from_the_clean_stack": {"O233": 0.02, "O285": 0.0, "O178": -0.04, "O193": 0.02, "O141": 0.01, "O203": -0.06}, "spin_on_the_near_atoms_muB": 0.0, "shift_of_the_oxide's_bands_eV_by_distance_from_that_interface": {"5 Å": 0.2, "9 Å": 0.27, "12 Å": 0.3, "15 Å": 0.25, "19 Å": 0.08}}, "LAK": {"oxide_edges_nearest_the_defect_in_the_clean_stack_eV": {"valence": -3.62}, "those_edges_as_the_layer_of_defects_shifts_them_eV": {"valence": -3.4, "conduction": 1.19}, "peaks_that_it_adds_in_that_gap": "none found", "bader_electrons_gained_by_the_electrode": -0.41, "bader_charges": {"La312": 2.19, "O233": -1.34, "O285": -1.37, "O193": -1.35, "O178": -1.38, "O141": -1.41, "O203": -1.43}, "their_changes_from_the_clean_stack": {"O233": 0.02, "O285": 0.0, "O193": 0.02, "O178": -0.04, "O141": 0.01, "O203": -0.05}, "spin_on_the_near_atoms_muB": 0.0, "shift_of_the_oxide's_bands_eV_by_distance_from_that_interface": {"5 Å": 0.21, "9 Å": 0.31, "12 Å": 0.38, "15 Å": 0.3, "19 Å": 0.1}}, "r²SCAN": {"oxide_edges_nearest_the_defect_in_the_clean_stack_eV": {"valence": -3.48}, "those_edges_as_the_layer_of_defects_shifts_them_eV": {"valence": -3.27, "conduction": 1.17}, "peaks_that_it_adds_in_that_gap": "none found", "bader_electrons_gained_by_the_electrode": -0.4, "bader_charges": {"La312": 2.17, "O233": -1.31, "O285": -1.35, "O193": -1.33, "O178": -1.36, "O203": -1.41}, "their_changes_from_the_clean_stack": {"O233": 0.02, "O285": 0.0, "O193": 0.02, "O178": -0.04, "O141": 0.01, "O203": -0.06}, "spin_on_the_near_atoms_muB": 0.0, "shift_of_the_oxide's_bands_eV_by_distance_from_that_interface": {"5 Å": 0.2, "9 Å": 0.29, "12 Å": 0.37, "15 Å": 0.29, "19 Å": 0.09}}}, "run_times": ["search of the defect's forms with the learned potential PET-MAD (311 atoms): 419 s on 16 vCPUs (AMD EPYC).", "relaxation with r²SCAN, 2 runs (311 atoms): 142 to 2,717 s each on 16 vCPUs (AMD EPYC, AMD EPYC 9755).", "single point with r²SCAN, 5 runs (311 atoms): 472 to 2,093 s each on 32 vCPUs (AMD EPYC, AMD EPYC 9755, Intel Xeon).", "relaxation with r²SCAN, 6 runs (311 atoms): 32 to 43 s each on one H100.", "relaxations with a learned potential, and not DFT (311 atoms): 19 s on one shared H100.", "relaxation with r²SCAN, 2 runs (311 atoms): 1,735 to 1,790 s each on 32 vCPUs (AMD EPYC 9755).", "single point with HSE06, 2 runs (311 atoms): 304 to 339 s each on one H100.", "relaxation with HSE06 (311 atoms): 56 s on one H100.", "single point with HSE06 (311 atoms): 262 s on one H200.", "relaxation with HSE06, 2 runs (311 atoms): 1,851 to 2,127 s each on 60 vCPUs (AMD EPYC).", "relaxation with HSE06 (311 atoms): 3,273 s on 32 vCPUs (AMD EPYC).", "single point with LAK, 3 runs (311 atoms): 738 to 2,702 s each on 32 vCPUs (AMD EPYC, AMD EPYC 9755, Intel Xeon)."]}